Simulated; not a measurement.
{"what": "Modifying a surface, as before an etch: added F, on bare Nb(110)", "coverage": "1 F atom in the cell, which is 1.1 per nm², or 1/12 for each (1×1) cell of the unreconstructed face", "series": "The coverage changes, through 1, 3, 4, 6, 9, 12, 18 and 24 in the cell.", "method": "Plane-wave PAW DFT in our DFT code, with a smooth cutoff centred on 570 eV, a shifted 3×4 mesh, a dipole correction, and Gaussian smearing of 0.2 eV, extrapolated to zero. Slabs and gases were relaxed in r²SCAN+rVV10. RPBE and rev-vdW-DF2 are single points on the r²SCAN+rVV10 structures and lattice, and of those only rev-vdW-DF2 has dispersion. The cell keeps the untreated lattice, so a modified layer can be strained. Energies have no zero-point, thermal or spin–orbit terms, and none is a barrier. Each slab's energy had a search for lower electronic states, spin-polarised ones included. Each gas is the lowest of a few shapes, in each functional's own lowest spin, which needn't be the measured ground state.", "starting_surface": "Nb₆₀, over 92.1 Å². The slab was cut from the bulk crystal, with 5 atomic layers. The lowest 2 are held at the bulk's places.", "search": "Basin hopping with short anneals, on the learned potentials PET-MAD-XS and PET-MAD-S (1.6), which have no spin, tried 6,543 structures, with the added atoms on the surface, in its bonds and beneath it. The lowest structures with other added elements were also tried here, first on a learned potential. The surface's own atoms could move, but none was added or lost. A structure didn't count if a molecule had come off, if two like added atoms had bonded, if one lay among the held atoms, or if it stood over 6 Å above the starting top. DFT calculated 2 of them and relaxed 1, with PET-MAD-S choosing the optimiser's steps. DFT ranked them without spin, apart from the few that had a search for lower states. The lowest in this cell needn't be the real surface's form, nor one that it can reach.", "known_errors": "This kind's check against measurements passed for structures, and missed for energies and levels. In r²SCAN+rVV10, 25 bond lengths of adatoms on metals, Si and Ge were off by a mean 1.3% (0.03 Å), and the commonest site was right in all 30 layers, though for I on Ni(100) the lowest structure was a rebuilt one, and not the measured overlayer. It overbound H, O, Cl and I on metals by a mean 12% of the bond to the free atom (0.41 eV in 14 cases, against a mark of 8%), and by 28% in the four with a halogen. On those 14, rev-vdW-DF2 erred by 12% and RPBE by 5%. They take the lowest calculated coverage, which can be below the measured one. In r²SCAN+rVV10, eight changes of a work function, ionisation energy or electron affinity were off by a mean 38% (0.51 eV, against a mark of 25%), and 11 of 12 measured signs were right. The largest error was 87% (2.6 eV), for O on diamond, where the search found a rebuilt layer that the real surface needn't have. Against nine measured enthalpies of reactions among main-group gases, the bare electronic energies were off by a mean 2% (0.16 eV) in r²SCAN+rVV10, 8% in RPBE, 5% in rev-vdW-DF2 and 2% in HSE06. Against four of tungsten's fluorides, which also lack spin–orbit coupling, r²SCAN+rVV10 overbound by a mean 7% (0.9 eV). Removal energies haven't been checked against measurements, and aren't etch rates. They can jump by several eV between coverages, with how well the hole heals. Of about 1,600 whose remaining atoms another calculation also reached, a fifth were over 10% lower with the rest in its lowest known form. RPBE's removal energies can be far below the others'. In one test each on Si, TiN and HfO₂, relaxing the slabs in RPBE at its own volume raised them by 1, 5 and 19% (up to 0.65 eV), which closed under a fifth of that difference. A second search, twice as hard and from another seed, ended over 0.05 eV a cell above or below the first in 3 of 78 plain overlayers, and in 33 of 76 rebuilt layers. Those 33 differed by a median 3% of the mean reaction energy (0.04 eV), and four by over 10%. On the same structures and one k-point, VASP differed from our DFT code by a mean 0.7% in both 173 reaction energies (0.01 eV) and 100 removal energies (0.03 eV).", "lowest_structure_in_r²SCAN+rVV10": "The added atoms lie on the surface, and break none of its back bonds.", "reaction_energies_eV (negative is downhill)": [{"reaction": "1/2 F₂(g) → F(surface)", "mean_from_the_starting_surface": {"r²SCAN+rVV10": -5.07, "RPBE": -4.32, "rev-vdW-DF2": -4.7}, "methods_on_its_sign": "they agree"}, {"reaction": "F(g) → F(surface)", "mean_from_the_starting_surface": {"r²SCAN+rVV10": -5.93, "RPBE": -5.29, "rev-vdW-DF2": -5.87}, "methods_on_its_sign": "they agree"}, {"reaction": "HF(g) → F(surface) + 1/2 H₂(g)", "mean_from_the_starting_surface": {"r²SCAN+rVV10": -2.25, "RPBE": -1.62, "rev-vdW-DF2": -1.99}, "methods_on_its_sign": "they agree"}], "taking_off_an_atom": {"about": "The energy to take one atom of the surface into the gas, alone or with ligands from within 5 Å. PET-MAD-S ranked up to 12 unlike atoms that have enough within that reach, mostly with only their own and the nearest others, and DFT relaxed what the easiest of those left behind. That had no further search, so each value is an upper bound on its reaction's energy in this cell. A lone atom was taken from a modified site. Bonds and moves are net changes, since a like atom can drop into the hole. Only these products were tried.", "from_this_surface": [{"leaves_as": "Nb(g)", "its_unpaired_electrons_in_r²SCAN+rVV10": 5, "energy_eV": {"r²SCAN+rVV10": 7.83, "RPBE": 7.31, "rev-vdW-DF2": 8.39}, "methods_on_the_sign": "they agree", "bonds_cut": {"Nb–Nb": 6, "Nb–F": 1}, "net_bonds_gained_by_the_rest": {"Nb–F": 1}, "atoms_tried": 2, "largest_move_of_the_rest_Å": 1.03}], "from_the_starting_surface": [{"leaves_as": "Nb(g)", "its_unpaired_electrons_in_r²SCAN+rVV10": 5, "energy_eV": {"r²SCAN+rVV10": 8.08, "RPBE": 7.62, "rev-vdW-DF2": 8.63}, "methods_on_the_sign": "they agree", "bonds_cut": {"Nb–Nb": 6}, "atoms_tried": 2, "largest_move_of_the_rest_Å": 0.13}]}, "the_modified_layer": {"about": "All in r²SCAN+rVV10, as means over each group. For the surface's own atoms, two numbers are the values before and after the modification. Bonds are judged by distance. A back bond joins two of the starting surface's atoms, other than H and terminal groups, and counts as broken once it's 25% longer or another atom has gone into it. ICOHP (more negative for a stronger covalent bond, and not a bond energy) and the bond order ICOBI come from our DFT code's own, still provisional projection, and compare only between bonds of the same elements. Bader's charges are left out where their basins are in doubt. Löwdin's depend on the projection, and show only trends.", "added_atoms": [{"atoms": "1 F, bonded to 3 Nb", "height_over_those_Å": 1.35, "Bader_charge_e": -0.8, "Löwdin_charge_e": -0.48, "F–Nb": {"length_Å": 2.237, "range_Å": [2.22, 2.28], "ICOHP_eV": -2.16, "ICOBI": 0.23}}], "lowest_and_highest_added_atom_over_the_starting_top_Å": [1.4, 1.4], "mean_distance_to_the_nearest_like_added_atom_Å": {"F": 9.32}, "the_surface's_atoms": [{"atoms": "3 Nb, bonded to 1 F of the added atoms", "rise_Å": 0.05, "Bader_charge_e": [-0.1, 0.16], "change_of_Löwdin_charge_e": 0.19, "back_bonds_an_atom": {"before": 6.0, "kept": 6.0}, "kept_back_bonds": {"to": "Nb", "length_Å": [2.827, 2.853], "ICOHP_eV": [-2.13, -1.97], "ICOBI": [0.602, 0.562]}}], "broken_back_bonds_in_the_cell": 0}, "levels_eV": {"work_function_before_and_after": {"r²SCAN+rVV10": [4.69, 4.62], "RPBE": [4.38, 4.32], "rev-vdW-DF2": [4.72, 4.67]}, "its_change": {"r²SCAN+rVV10": -0.07, "RPBE": -0.06, "rev-vdW-DF2": -0.05}}, "other_structures": {"others_that_r²SCAN+rVV10_relaxed_to_within_0.01_to_0.2_eV_a_cell": 0}, "structure": {"about": "Relaxed in r²SCAN+rVV10, in Cartesian Å, and without its 36 deepest atoms.", "cell": [[10.925, 0.0, 0.0], [-3.973, 8.427, 0.0], [0.0, 0.0, 29.0]], "added": ["F 0.75 2.26 12.62"], "others": ["Nb 2.00 3.51 11.28", "Nb 9.92 2.09 11.28", "Nb 1.53 0.62 11.24", "Nb 0.00 7.71 11.23", "Nb -2.97 6.31 11.23", "Nb 7.45 3.51 11.22", "Nb 2.48 6.32 11.22", "Nb -0.52 4.97 11.21", "Nb 4.93 4.93 11.21", "Nb 6.97 0.74 11.21", "Nb 5.46 7.72 11.19", "Nb 4.47 2.11 11.19", "Nb 0.50 2.80 9.03", "Nb 0.99 5.61 9.00", "Nb -1.98 4.21 9.00", "Nb -3.97 8.42 8.99", "Nb 2.98 1.39 8.99", "Nb 5.46 0.00 8.98", "Nb 6.45 5.62 8.98", "Nb -1.49 7.01 8.97", "Nb 8.43 1.41 8.97", "Nb 3.48 4.22 8.97", "Nb 3.97 7.03 8.97", "Nb 5.95 2.82 8.97"]}, "run_times": ["r²SCAN+rVV10 relaxation of the starting surface in our DFT code, with other functionals' single points (60 atoms): 4,044 s on 16 vCPUs (Intel Xeon).", "r²SCAN+rVV10 relaxations of a gas in our DFT code, with other functionals' single points, 5 runs (1 to 2 atoms): 29 to 1,851 s each on 8 vCPUs (AMD EPYC).", "relaxations with the treatment undone, on the learned potential PET-MAD-S (1.6): 35 s on 32 vCPUs (Intel Xeon 6975P-C).", "r²SCAN+rVV10 relaxations of the surfaces that products leave behind, in our DFT code, with other functionals' single points, 2 runs (59 to 60 atoms): 915 to 1,678 s each on 32 vCPUs (AMD EPYC).", "basin hopping on the learned potentials PET-MAD-XS and PET-MAD-S (1.6), 2 runs (61 atoms): 445 to 486 s each on 16 vCPUs (AMD EPYC, Intel Xeon).", "r²SCAN+rVV10 relaxations of a coverage's candidates in our DFT code, with other functionals' single points (61 atoms): 1,537 s on 32 vCPUs (AMD EPYC).", "relaxations with a learned potential, and not DFT, 3 runs (61 atoms): 1 s each on one shared H100."]}